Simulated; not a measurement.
{"series": "Knocking the modifier's own atom off bare Al(111), along the normal (6 in the cell, or 7.3 per nm²)", "what_changes": "the modifier, and with it the site", "about": "These values are gathered from the members' own records, and the series may have further members that aren't given here. A pair of members is compared in the methods that have both. The methods disagree on it if two put it in opposite orders, each by more than any stated margin, and it's otherwise too close to tell if one is within that margin. Signs are counted likewise. A percentage is null where the mean size is within the margin. Agreement between methods doesn't show that they're right.", "quantities": [{"quantity": "the least kick that takes it off, in eV", "methods_and_checks": ["Molecular dynamics in r²SCAN in VASP, on few k-points, with each threshold found to within 3%. Where surfaces are compared, each has one site, chosen for its few bonds to the host, and beside a foreign atom if any is. It needn't be the easiest site. A group's atoms all get the same velocity, and the threshold for a recoil of just one of them could be quite different. A sample was searched again in other functionals. Three thresholds in r²SCAN were checked against electron-beam damage. A threshold's largest part is the energy to free an atom, which was checked by 24 elements' cohesive energies, without zero-point or spin–orbit terms. In r²SCAN those are a mean of 0.36 eV (6%) off, and the differences between elements 0.51 eV (25%), of which 94% have the right sign. The three thresholds meet the marks that were set beforehand, but those differences miss theirs, of 20%, so a comparison between elemental solids is rough."], "members": [{"member": "added Br: Br from atom 61, with 1 bond to Al", "note": "Br₃Al leaves.", "r²SCAN": 3.72}, {"member": "added Cl: Cl from atom 63, with 1 bond to Al", "note": "Its own record lists doubts.", "r²SCAN": 6.39}, {"member": "added F: F from atom 50, with 1 bond to Al", "r²SCAN": 8.17}, {"member": "added O: O from atom 61, with 3 bonds to Al", "r²SCAN": 10.4}]}, {"quantity": "the frozen removal energy, in eV", "methods_and_checks": ["In VASP, on few k-points. The energy to take the kicked atoms far away with every atom frozen, theirs and the slab's, as single points on the r²SCAN structure. The slab and the free atoms are each neutral, and each the lowest that a few starting spins led to. The other methods start from r²SCAN's electronic states, and only rVV10 has long-range dispersion. Nothing relaxes, so it's more than a desorption energy. It can't be measured."], "members": [{"member": "added Br: Br from atom 61, with 1 bond to Al", "r²SCAN": 4.34, "r²SCAN+rVV10": 4.43, "PBEsol": 4.38, "RPBE": 3.93}, {"member": "added Cl: Cl from atom 63, with 1 bond to Al", "note": "Its own record lists doubts.", "r²SCAN": 5.05, "r²SCAN+rVV10": 5.39, "PBEsol": 5.27, "RPBE": 4.91}, {"member": "added F: F from atom 50, with 1 bond to Al", "r²SCAN": 7.01, "r²SCAN+rVV10": 7.02, "PBEsol": 7.24, "RPBE": 6.73}, {"member": "added O: O from atom 61, with 3 bonds to Al", "r²SCAN": 8.28, "r²SCAN+rVV10": 8.35, "PBEsol": 8.53, "RPBE": 7.58}], "agreement": {"margin": 0.1, "all methods": {"on_each_member's_sign": {"agree": 4, "disagree": 0}, "on_each_pair's_order": {"agree": 6, "disagree": 0}}, "r²SCAN+rVV10 against r²SCAN": {"on_each_member's_sign": {"agree": 4, "disagree": 0}, "on_each_pair's_order": {"agree": 6, "disagree": 0}, "mean_difference": 0.127, "mean_absolute_difference_as_percent_of_the_mean_size": 2.1, "mean_absolute_difference_in_changes_between_members_as_percent_of_their_mean_size": 7.3}, "PBEsol against r²SCAN": {"on_each_member's_sign": {"agree": 4, "disagree": 0}, "on_each_pair's_order": {"agree": 6, "disagree": 0}, "mean_difference": 0.185, "mean_absolute_difference_as_percent_of_the_mean_size": 3.0, "mean_absolute_difference_in_changes_between_members_as_percent_of_their_mean_size": 4.6}, "RPBE against r²SCAN": {"on_each_member's_sign": {"agree": 4, "disagree": 0}, "on_each_pair's_order": {"agree": 6, "disagree": 0}, "mean_difference": -0.382, "mean_absolute_difference_as_percent_of_the_mean_size": 6.2, "mean_absolute_difference_in_changes_between_members_as_percent_of_their_mean_size": 13.1}}}]}